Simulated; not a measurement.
{"formula": "KFe(SO4)2", "space_group": "P-3", "property": "effective masses", "method": {"name": "r²SCAN+U without spin–orbit coupling or phonons, as the bare bands' conductivity masses, averaged over each edge's carriers at 300 K", "program": "The DFT code and BoltzTraP2 26.3.1"}, "notes": ["A carrier's mass is the harmonic mean over directions.", "The distance to the next band is the least at one k-point, among the states within 0.1 eV of the edge.", "The masses are averaged over magnetic domains.", "The moments are held in their order, which a real crystal may have lost at 300 K. Another order, even of nearly the same energy, can halve or double a heavy mass.", "Values are capped at 50 mₑ. A heavier mass is only rough, and the interpolation's noise can make it far too light.", "These masses can depend strongly on the U, and with the same U two codes differed by a quarter in one of our tests. Real carriers in such a crystal may hop as small polarons, which are left out.", "The remaining notes are on the crystal's structure and ground state.", "In our tests on oxides, the gap in r²SCAN with a U missed measured ones by 0.5 eV on average, and was about as often too wide as too narrow.", "r²SCAN+U can choose the wrong magnetic order, or give one to a crystal that really has none."], "caution": "Some of these results are doubtful; see the notes after them.", "structure": {"cell": {"a": 4.836, "c": 7.984}, "sites": [["K", "1a", 0, 0, 0], ["Fe", "1b", 0, 0, 0.5], ["S", "2d", "1/3", "2/3", 0.2861], ["O", "2d", "1/3", "2/3", 0.1045], ["O", "6g", 0.0666, 0.3592, 0.3495]], "relaxed_in": "r²SCAN+U (U = 2.5 eV on Fe)", "starting_structure": "a calculated one from the Open Quantum Materials Database"}, "values": {"electron_mass_mₑ": 13, "electron_masses_by_direction_mₑ": {"in the ab plane": 8.4, "along c": "over 50"}, "electron_density_of_states_mass_mₑ": 15, "effective_density_of_conduction_states_at_300_K_per_cm3": 1.5e+21, "distance_to_the_next_conduction_band_of_its_spin_eV": 0.0, "hole_mass_mₑ": 6.5, "hole_masses_by_direction_mₑ": {"in the ab plane": 8.4, "along c": 4.5}, "hole_density_of_states_mass_mₑ": 7.3, "effective_density_of_valence_states_at_300_K_per_cm3": 5e+20, "distance_to_the_next_valence_band_of_its_spin_eV": 0.0}, "ground_state": {"method": "r²SCAN+U", "program": "dft", "energy_above_hull_meV_per_atom": 0, "magnetic_order": "antiferromagnetic"}, "notes_on_the_results": {"notes": ["Electrons: 8.36 mₑ in the ab plane and over 4800 along c, with a harmonic mean of 12.5. Their density-of-states mass, with all bands and valleys, is 15.1 mₑ. At the edge's own wavevector, the next band of its spin lies 0.12 eV higher. Among the states within 0.1 eV of the edge, that vertical distance falls to zero.", "The magnetic cell is twice as large as the crystal's primitive cell. That folds the bands, so the next band can be the same one, brought from another wavevector."], "on_the_method": {"known_error": "We have no test on magnets or on bands as narrow as its electrons' and holes', whose masses depend strongly on the functional and the U, and whose real carriers often hop as small polarons."}}, "run_times": {"this_property": ["r²SCAN+U single point with band energies, 6 runs (24 atoms, 144 k-points, spin-polarised): from 13 s (bands at 1 k-point) to 3.0 min (bands at 306 k-points) on 16 vCPUs, summing to 6.0 min.", "BoltzTraP2, band interpolation and Boltzmann transport (24 atoms, 22 bands, 375 irreducible k-points): 9 s on 4 vCPUs (AMD EPYC).", "Together these used 97 vCPU-minutes."]}}